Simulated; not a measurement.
{"formula": "Na2MoO3(SeO3)", "space_group": "P2_13", "property": "lattice thermal conductivity", "of": {"temperature_K": 600}, "method": {"name": "the phonons' Boltzmann equation with three-phonon, four-phonon and isotope scattering, and wave-like tunnelling between branches, on forces from r²SCAN", "program": "The DFT code, phono3py 4.13 and FourPhonon 1.3, with our own scripts for the force constants", "known_error": "In our tests near 300 K, some in PBEsol, crystals that were too anharmonic for this method or had imaginary modes came out at 0.3 to 4 times the measured value."}, "notes": ["An element's sites are numbered in the order in which the structure lists them.", "Wavevectors q are in the reciprocal axes of the conventional cell.", "The remaining notes are on the crystal's structure and ground state.", "In a wide-gap oxide of Ti, V, Nb, Ta, Mo or W, the gap in r²SCAN is typically 0 to 15% below the measured edge of absorption, by our tests."], "caution": "Some of these results are doubtful; see the notes after them.", "values": {"conductivity_W_per_m_K": null}, "structure": {"cell": {"a": 8.339}, "sites": [["Na", "4a", 0.2523, 0.2523, 0.2523], ["Na", "4a", 0.467, 0.467, 0.467], ["Mo", "4a", 0.008, 0.008, 0.008], ["Se", "4a", 0.6732, 0.6732, 0.6732], ["O", "12b", 0.0046, 0.2558, 0.0999], ["O", "12b", 0.0136, 0.5778, 0.6893]], "relaxed_in": "r²SCAN", "starting_structure": "a measured one from the Crystallography Open Database"}, "ground_state": {"method": "r²SCAN", "program": "dft", "energy_above_hull_meV_per_atom": 0, "magnetic_order": "none"}, "notes_on_the_results": {"notes": ["The conductivity isn't settled, since at 600 K the calculated widths of its phonons are on average 10.7% of their frequencies, and we trust this perturbation theory only up to 8%. Without four-phonon scattering, whose calculated rates are unsure once they are so high, the mean width would be 6.9%. The fitted force constants give no imaginary phonon.", "The solution itself came to 0.88 W/(m K), as a mean over directions. That and the figures below may be far off, and count as no values. In our tests, crystals that were too anharmonic mostly came out at 0.4 to 0.9 times their measured conductivities, but CuI at 4 times. The force constants were fitted to the forces in 36 randomly displaced supercells, with Born charges found by perturbation theory with r²SCAN.", "The heat capacity is 2.63 MJ/(m³ K). In displacements as large as classical thermal motion's, the cubic forces are 22% of the harmonic ones. The strongest bonds set that figure, which says little of a loosely held atom. Over all the modes, most of which carry little heat, the phonons' widths are on average 10.7% of their frequencies, and would be 6.9% without four-phonon scattering. Four-phonon collisions make 19% of the scattering of those that carry the heat.", "Half of the heat is carried by phonons below 34 cm⁻¹, and nine tenths below 98, in a spectrum that reaches 923 and whose widest gap runs from 528 to 689. Half is carried by free paths of over 7.0 nm, in modes that hold 0.30% of the heat capacity. Half is carried by phonons that are faster than 2.6 km/s, and half by those that live longer than 3.1 ps. These medians follow whichever modes still carry the heat, so more scattering can raise them.", "By frequency, in steps of 25 cm⁻¹ from zero, the shares of the heat are 19, 51, 16, 4, 2, 1, 1, 0 and 1%, with 5% above 225. By branch, counted from the lowest at each wavevector, the first 6 carry 26, 30, 24, 5, 1 and 0%, and the other 114 together 14%.", "These are the 8 modes with the largest shares of the heat on this mesh of 125 wavevectors, each with its number of equivalent wavevectors, its frequency, speed and lifetime, and their joint share: branch 3 at q = (1/5, 0, 0), ×6, 35 cm⁻¹, 4.1 km/s, 4.8 ps, 14.2%; branch 2 at q = (1/5, 1/5, 0), ×12, 33 cm⁻¹, 2.6 km/s, 5.3 ps, 11.0%; branch 2 at q = (1/5, 0, 0), ×6, 23 cm⁻¹, 2.8 km/s, 6.8 ps, 9.8%; branch 1 at q = (1/5, 0, 0), ×6, 23 cm⁻¹, 2.8 km/s, 6.5 ps, 9.0%; branch 3 at q = (1/5, 1/5, 0), ×12, 52 cm⁻¹, 4.0 km/s, 1.7 ps, 8.3%; branch 1 at q = (1/5, 1/5, 0), ×12, 25 cm⁻¹, 2.1 km/s, 4.9 ps, 6.4%; branch 4 at q = (1/5, 1/5, 1/5), ×8, 63 cm⁻¹, 3.3 km/s, 1.5 ps, 3.0%; branch 2 at q = (1/5, 1/5, 1/5), ×8, 35 cm⁻¹, 2.4 km/s, 2.8 ps, 2.9%. The modes nearest Γ also stand for the longer waves that the mesh misses, so their shares, and those of the lowest frequencies, depend on the mesh. The four-phonon rates are sampled at random, so the lifetime and share of a mode that is scattered mostly that way can be far off.", "It would be 11% higher without four-phonon scattering, the same with one isotope of each element, and the same by relaxation times. Tunnelling between modes gives 60% of it, or 0.53 W/(m K), which is left out of the shares of the heat above. Our own correction for the longest sound waves, which phono3py's mesh samples poorly, gives 10% of the conductivity. In grains of 100 nm, whose walls scatter every phonon, it is 0.84 W/(m K), or 95% as much. That includes 0.53 W/(m K) of tunnelling, which was calculated again with the walls' scattering added to the modes' widths. Of the heat in those grains, tunnelling aside, half is carried below 35 cm⁻¹ and nine tenths below 112, and the lowest three branches carry 78%. Tunnelling isn't calculated again for the mean values without four-phonon scattering and with one isotope of each element, but is held at 0.53 W/(m K).", "By the fitted force constants, the lowest optical mode at Γ is 78 cm⁻¹, with 45% of its kinetic energy on Mo, 33% on O (26% on O2) and 17% on Se; and the lowest mode of the waves that double the cell, at M, is 49 cm⁻¹, with 34% of its kinetic energy on O (19% on O2 and 15% on O1), 32% on Mo and 25% on Se. A mode can be low because its atoms are heavy, so these shares needn't show which atom is held most loosely.", "At 600 K its phonons are strongly damped. Heat then also shifts their frequencies, which is left out, and can change the value by a third or more.", "A separate calculation of its harmonic spectrum, by frozen waves, found no imaginary mode at its own wavevectors."]}, "run_times": {"this_property": ["Drawing of randomly displaced supercells: 3 s on 4 vCPUs (AMD EPYC).", "r²SCAN single point, 38 runs: from 11 s (120 atoms, 2 k-points) to 46 s (200 atoms, 4 k-points) on 16 vCPUs, summing to 12 min.", "r²SCAN single point, 2 runs (120 atoms, 1 k-point): 28 to 33 s each on 4 vCPUs (AMD EPYC).", "r²SCAN DFPT permittivity and Born charges with their ground state (40 atoms, 3×3×3 k-mesh, further k-points of its own for the field's response): 32 s on 16 vCPUs (AMD EPYC).", "phono3py and FourPhonon, phonon Boltzmann transport with three-phonon scattering and randomly sampled four-phonon processes, after a fit of force constants to given forces (40 atoms, 125 three-phonon q-points): 3.4 min on 16 vCPUs (AMD EPYC).", "Together these used 4.4 vCPU-hours."]}}